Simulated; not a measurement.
{"formula": "KEu2F8", "space_group": "C2/m", "property": "magnetic ground state among collinear orders", "method": {"name": "r²SCAN", "program": "dft", "known_error": "On compounds whose moments are Eu's in our tests, it told rightly whether a magnet has a net moment or is an antiferromagnet in 40 of 65, gave a net moment to 25 of the 51 antiferromagnets, and gave moments to all 6 that have no magnetic order. Its competing phases and elements may have used any of our builds. Put on one zero, their energies agreed within 0.13 meV per atom in nine of ten, but about one magnetic run in fifty ended in another state."}, "notes": ["The moments are spins alone, and a site's is that within a sphere whose radius is about 0.4 of its atom's shortest bond.", "A label such as F1 counts that element's sites, in the structure's order.", "The polarisation is averaged over about 0.1 eV.", "r²SCAN can make the volume of a compound of divalent Eu 5% too small. It also binds trivalent Eu too weakly, by about 0.6 eV for each Eu atom beyond its usual error, in our test against measurement.", "r²SCAN can choose the wrong magnetic order in a metal."], "caution": "Some of these results are doubtful; see the notes after them.", "values": {"magnetic_order": "ferromagnetic", "kind_of_order_is_decided_in_this_method": true, "net_moment_μB_per_formula_unit": 11.0, "magnetisation_T": 0.8, "site_moments_μB": {"Eu": 5.64, "F1": -0.04, "F2": -0.08, "F3": -0.09}, "spin_polarisation_at_fermi_level_percent": 100, "whole_band_gap_of_the_insulating_spin_eV": 4.81, "list_of_orders": [{"order": "parallel spins", "energy_meV_per_magnetic_atom": 0}, {"order": "spins opposed in none of the Eu–Eu pairs at 3.75 Å, none at 3.82 Å and all at 4.33 Å", "energy_meV_per_magnetic_atom": 4.9}, {"order": "spins opposed in all of the Eu–Eu pairs at 3.75 Å, none at 3.82 Å and none at 4.33 Å", "energy_meV_per_magnetic_atom": 6.1}, {"order": "spins opposed in none of the Eu–Eu pairs at 3.75 Å, half at 3.82 Å and none at 4.33 Å", "energy_meV_per_magnetic_atom": 7.1}]}, "structure": {"cell": {"a": 6.935, "b": 10.722, "c": 4.334, "beta": 98.61}, "sites": [["K", "2a", 0, 0, 0], ["Eu", "4h", 0, 0.325, 0.5], ["F", "4g", 0, 0.2661, 0], ["F", "4i", 0.3946, 0, 0.2335], ["F", "8j", 0.1905, 0.1447, 0.573]], "relaxed_in": "r²SCAN", "starting_structure": "a guess, made by putting other elements into another crystal's structure, and relaxing or resizing it with learned potentials"}, "ground_state": {"method": "r²SCAN", "program": "dft", "energy_above_hull_meV_per_atom": 12}, "notes_on_the_results": {"notes": ["By their coarse meshes of k-points, the list's energies can be several meV off.", "Its Eu has a moment of about 6 μB, which marks it as trivalent, or nearly so. The real trivalent ion has no moment in its ground state, since its orbital moment, which is left out here, cancels its spin. r²SCAN also puts its one empty majority-spin 4f level at or just above the Fermi level, which closes any real gap or makes it far too narrow.", "The pairs that F bridges at over 140° are Eu–F–Eu at 4.33 Å (147°).", "This is the lowest state found from 13 collinear starts. The list's distances and energies, per Eu, are from rougher runs with fewer k-points, on the structure relaxed from parallel spins. With the full k-points, and relaxed only where that promised a gain, the best other state lies 4.9 meV per Eu higher. The list leaves out further states, from +8.7 up.", "The ground state's Fermi level lies about 0.1 eV below a gap of about 0.4 eV, with 1 hole between them for every 11 atoms. It is a half-metal, with its gap in the minority spin. r²SCAN puts europium's filled 4f states too high, which often closes a gap, and then makes its magnetic order and spin polarisation unreliable. In that functional the crystal's electrons nearly fill whole bands, so the real one may well be a semiconductor."]}}